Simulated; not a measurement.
{"formula": "Ag4TeO5", "space_group": "C2/c", "property": "spin–orbit splittings at the band edges", "method": {"name": "r²SCAN with spin–orbit coupling", "program": "dft", "known_error": "In our tests on 11 semiconductors with no atom heavier than tellurium, r²SCAN's split-off energies were typically 5% under the measured ones (in Carrier and Wei, arXiv:cond-mat/0403409), while its gaps are usually too narrow, and its spin splittings have had only one test against measurement (Sakano et al., arXiv:1205.3005)."}, "notes": ["The bands, and so the gap, were made self-consistent with spin–orbit coupling, with no atom moved.", "The crystal has an inversion, which with time reversal keeps every level twofold, so no band's spins are split.", "Coordinates of k are in the reciprocal axes of the conventional cell.", "The remaining notes are on the crystal's structure and ground state.", "A crystal with this formula and space group has been made, but this one began from another, predicted structure, and needn't have the same arrangement of atoms.", "r²SCAN puts Cu's and Ag's filled d levels too high, so such a compound's gap is typically 0.8 to 1.5 eV too narrow, and can close."], "caution": "The crystal's structure or ground state is in some doubt; see the notes after the results.", "structure": {"cell": {"a": 16.05, "b": 6.24, "c": 11.339, "beta": 105.28}, "sites": [["Ag", "4c", 0.25, 0.25, 0], ["Ag", "4e", 0, 0.0794, 0.25], ["Ag", "8f", 0.0624, 0.232, 0.0284], ["Ag", "8f", 0.0914, 0.3669, 0.7539], ["Ag", "8f", 0.2017, 0.1002, 0.2306], ["Te", "8f", 0.1499, 0.2761, 0.4946], ["O", "8f", 0.0581, 0.4358, 0.3926], ["O", "8f", 0.0884, 0.1491, 0.6003], ["O", "8f", 0.124, 0.0317, 0.3886], ["O", "8f", 0.1813, 0.4819, 0.1029], ["O", "8f", 0.2607, 0.1298, 0.5934]], "relaxed_in": "r²SCAN", "starting_structure": "a calculated one from the Alexandria database"}, "values": {"r²SCAN_gap_without_the_coupling_eV": 0.24, "r²SCAN_gap_with_the_coupling_eV": 0.24, "valence_top_at": "near k = (0.03, 0.39, 0)", "conduction_bottom_at": "Γ", "valence_spin_splitting_meV": 0, "valence_spin_splitting_coefficient_α_eV_Å": 0, "conduction_spin_splitting_meV": 0, "conduction_spin_splitting_coefficient_α_eV_Å": 0}, "ground_state": {"method": "r²SCAN", "program": "dft", "energy_above_hull_meV_per_atom": 10, "magnetic_order": "none"}, "notes_on_the_results": {"notes": ["Without the coupling, neither edge is a threefold level that lies clear of the other bands, so no split-off energy is given.", "The remaining notes are on the crystal's structure and ground state.", "The crystal's relaxation moved far from the starting structure.", "The ground state's band edges weren't searched for again with spin–orbit coupling, so its gap with that may be too wide."]}, "run_times": {"this_property": ["r²SCAN+SOC single point with band energies (40 atoms, 30 k-points, with a search for the band edges over many further k-points): 55 s on 16 vCPUs (AMD EPYC)."]}}